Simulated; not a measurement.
{"formula": "CsRb3Os2O8", "space_group": "P-3m1", "property": "Mössbauer parameters", "of": {"nucleus": "189Os"}, "method": {"name": "r²SCAN", "program": "dft", "known_error": "These runs use the DFT code's usual PAW data, as the ground state did."}, "notes": ["The parameters are for atoms at rest. Velocities are for the γ ray of 36.2 keV. The coupling is eQVzz, for the ground level's tabulated quadrupole moment Q of +860 mb (Stone, IAEA, INDC(NDS)-0833, 2021).", "The hyperfine field rests on the calculated magnetic order, leaves out its orbital and dipolar parts, which can be as large, and isn't given as a value. It has hardly been tested at this nucleus, and may be several times off.", "The isomer shift is against a source of ¹⁸⁹Ir, from the density at the nucleus by a straight line that is fitted to the measured shifts of 5 sites. So few sites, none of them in an alloy, make the known error itself unsure, and three of them are complex ions, which we calculated in salts of our own choice. We haven't compared this nucleus's calculated couplings with measured ones.", "Spin–orbit coupling is left out, which can move the gradients at and beside Os. In our tests it moved some heavy elements' by next to nothing, and Bi's in Bi₂Se₃ by over half.", "The gradients are those of the magnetic state, whose order, uneven filling of the orbitals or slight distortion can give a site a gradient or an asymmetry that the structure's symmetry forbids.", "The gradient at Os depends on how its open d shell is filled, which spin–orbit coupling, left out here, can change. In our tests on four salts of Fe with nearly degenerate d orbitals, the splittings were mostly 1.6 to 3 times too large.", "The remaining notes are on the crystal's structure and ground state.", "With spin–orbit coupling a gap in r²SCAN is usually too narrow, so it needn't be nearer the real one than the gap without.", "The magnetic orders were compared without spin–orbit coupling, which is strong on Os, and can change which is lowest.", "r²SCAN can choose the wrong magnetic order, or give one to a crystal that really has none."], "caution": "The crystal's structure or ground state is in some doubt; see the notes after the results.", "values": {"sites": {"Os": {"isomer_shift_mm_per_s": -1.61, "quadrupole_coupling_mm_per_s": -1.32, "Vzz_1e21_V_per_m2": -1.85, "asymmetry": 0.03, "Vzz_axis": "along c (towards a neighbouring O)", "contact_hyperfine_field_T": null}}}, "structure": {"cell": {"a": 6.327, "c": 8.915}, "sites": [["Cs", "1a", 0, 0, 0], ["Rb", "1b", 0, 0, 0.5], ["Rb", "2d", "1/3", "2/3", 0.1919], ["Os", "2d", "1/3", "2/3", 0.6856], ["O", "2d", "1/3", "2/3", 0.487], ["O", "6i", 0.1819, 0.8181, 0.7637]], "relaxed_in": "r²SCAN", "starting_structure": "a calculated one from the Alexandria database"}, "ground_state": {"method": "r²SCAN", "program": "dft", "energy_above_hull_meV_per_atom": 89, "magnetic_order": "antiferromagnetic"}, "notes_on_the_results": {"notes": ["At Os the calculation gives a contact hyperfine field of size 66.0 T.", "By Löwdin's projections in the DFT code, Os's d orbitals hold 5.72 electrons, and dxy + dx²−y² − (dxz + dyz)/2 − dz² is +0.16, with z along the axis of Vzz. These counts move charge from anions to cations, so they compare only between sites with like neighbours, and to about 0.03 electron. A positive imbalance makes Vzz more positive, but uneven p orbitals, which aren't counted, often outweigh it.", "The remaining notes are on the crystal's structure and ground state.", "Without a U, the gap in r²SCAN of a compound with moments on an open d shell can be several times too narrow."]}, "run_times": {"this_property": ["r²SCAN single point with electric field gradients (28 atoms, 72 k-points, spin-polarised): 35 s on 16 vCPUs (Intel Xeon).", "r²SCAN single point (28 atoms, 72 k-points, spin-polarised): 28 s on 16 vCPUs (AMD EPYC).", "Together these used 17 vCPU-minutes."]}}